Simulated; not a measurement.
{"formula": "Na3SiO3(OH)·H2O", "space_group": "P2_1/c", "property": "spin–orbit splittings at the band edges", "method": {"name": "r²SCAN with spin–orbit coupling", "program": "dft", "known_error": "In our tests on 11 semiconductors with no atom heavier than tellurium, r²SCAN's split-off energies were typically 5% under the measured ones (in Carrier and Wei, arXiv:cond-mat/0403409), while its gaps are usually too narrow, and its spin splittings have had only one test against measurement (Sakano et al., arXiv:1205.3005)."}, "notes": ["The bands, and so the gap, were made self-consistent with spin–orbit coupling, with no atom moved.", "The crystal has an inversion, which with time reversal keeps every level twofold, so no band's spins are split.", "Coordinates of k are in the reciprocal axes of the conventional cell.", "The remaining notes are on the crystal's structure and ground state.", "The gap in r²SCAN is typically 20 to 30% too narrow, by our tests."], "values": {"r²SCAN_gap_without_the_coupling_eV": 4.66, "r²SCAN_gap_with_the_coupling_eV": 4.66, "valence_top_at": "zone-boundary point k = (0.5, 0, 0)", "conduction_bottom_at": "Γ", "valence_spin_splitting_meV": 0, "valence_spin_splitting_coefficient_α_eV_Å": 0, "conduction_spin_splitting_meV": 0, "conduction_spin_splitting_coefficient_α_eV_Å": 0}, "structure": {"cell": {"a": 7.826, "b": 5.939, "c": 11.108, "beta": 105.38}, "sites": [["Na", "4e", 0.0204, 0.2437, 0.0607], ["Na", "4e", 0.2459, 0.0127, 0.8331], ["Na", "4e", 0.3999, 0.1923, 0.5671], ["H", "4e", 0.0136, 0.6165, 0.1726], ["H", "4e", 0.158, 0.026, 0.285], ["H", "4e", 0.4257, 0.0944, 0.3314], ["Si", "4e", 0.3095, 0.7092, 0.636], ["O", "4e", 0.0704, 0.1511, 0.2768], ["O", "4e", 0.1892, 0.5627, 0.1084], ["O", "4e", 0.2309, 0.5126, 0.537], ["O", "4e", 0.3355, 0.6384, 0.7817], ["O", "4e", 0.4873, 0.2275, 0.3819]], "relaxed_in": "r²SCAN", "starting_structure": "a measured one from the Crystallography Open Database"}, "ground_state": {"method": "r²SCAN", "program": "dft", "energy_above_hull_meV_per_atom": 1, "magnetic_order": "none"}, "notes_on_the_results": {"notes": ["Without the coupling, neither edge is a threefold level that lies clear of the other bands, so no split-off energy is given."]}, "run_times": {"this_property": ["r²SCAN+SOC single point with band energies (48 atoms, 24 k-points, with a search for the band edges over many further k-points): 89 s on 16 vCPUs (Intel Xeon)."]}}